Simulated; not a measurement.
{"formula": "EuMg5Sb4", "space_group": "P-3m1", "property": "magnetic ground state among collinear orders", "method": {"name": "r²SCAN+rVV10", "program": "dft", "known_error": "On compounds whose moments are Eu's in our tests, it told rightly whether a magnet has a net moment or is an antiferromagnet in 40 of 65, gave a net moment to 25 of the 51 antiferromagnets, and gave moments to all 6 that have no magnetic order. Its competing phases and elements may have used any of our builds. Put on one zero, their energies agreed within 0.13 meV per atom in nine of ten, but about one magnetic run in fifty ended in another state."}, "notes": ["The moments are spins alone, and a site's is that within a sphere whose radius is about 0.4 of its atom's shortest bond.", "The values with spin–orbit coupling rest on a further run, with no atom moved and the spins started along c. All the others leave it out.", "The polarisation is averaged over about 0.1 eV.", "r²SCAN can make the volume of a compound of divalent Eu 5% too small."], "caution": "Some of these results are doubtful; see the notes after them.", "structure": {"cell": {"a": 4.619, "c": 14.883}, "sites": [["Eu", "1a", 0, 0, 0], ["Mg", "1b", 0, 0, 0.5], ["Mg", "2d", "1/3", "2/3", 0.1938], ["Mg", "2d", "1/3", "2/3", 0.6742], ["Sb", "2d", "1/3", "2/3", 0.39], ["Sb", "2d", "1/3", "2/3", 0.8695]], "relaxed_in": "r²SCAN+rVV10", "starting_structure": "a calculated one, made by putting other elements into a structure from the Materials Project or the Crystallography Open Database and relaxing it with the learned potential PET-OMat"}, "values": {"magnetic_order": "ferromagnetic", "kind_of_order_is_decided_in_this_method": false, "net_moment_μB_per_formula_unit": 6.99, "magnetisation_T": 0.3, "site_moments_μB": {"Eu": 6.9}, "spin_polarisation_at_fermi_level_percent": 88, "with_spin_orbit": {"sizes_of_spin_moments_μB": {"Eu": 6.86}, "net_spin_moment_μB_per_formula_unit": 6.97}, "without_it_on_the_same_k_points": {"sizes_of_spin_moments_μB": {"Eu": 6.9}, "net_spin_moment_μB_per_formula_unit": 7.0}, "list_of_orders": [{"order": "parallel spins", "energy_meV_per_magnetic_atom": 0}, {"order": "spins opposed in none of the Eu–Eu pairs at 4.62 Å and all at 14.88 Å", "energy_meV_per_magnetic_atom": 0.1}, {"order": "spins opposed in 2/3 of the Eu–Eu pairs at 4.62 Å and half at 14.88 Å", "energy_meV_per_magnetic_atom": 8.3}, {"order": "spins opposed in 2/3 of the Eu–Eu pairs at 4.62 Å and all at 14.88 Å", "energy_meV_per_magnetic_atom": 8.3}]}, "ground_state": {"method": "r²SCAN+rVV10", "program": "dft", "energy_above_hull_meV_per_atom": 6}, "notes_on_the_results": {"notes": ["By their coarse meshes of k-points, the list's energies can be several meV off.", "The magnetic order is undecided, since the lowest states are too close to rank with confidence. One of them has opposed spins and no net moment, and the values are for another.", "This is the lowest state found from five collinear starts. The list's distances and energies, per Eu, are from rougher runs with fewer k-points, on the structure relaxed from parallel spins. With the full k-points, and relaxed only where that promised a gain, the best other state lies within 0.1 meV per Eu of it. The list leaves out further states, from +8.6 up.", "The minority spin has a gap of 0.75 eV, with the Fermi level within 0.05 eV of its upper edge. r²SCAN puts europium's filled 4f states too high, which often closes a gap, and then makes its magnetic order and spin polarisation unreliable. In that functional the crystal's electrons nearly fill whole bands, so the real one may well be a semiconductor.", "Spin–orbit coupling takes the ground state's density of states at the Fermi level from 0.08 to 0.32 per eV per atom.", "r²SCAN+rVV10 can choose the wrong magnetic order in a metal."]}}